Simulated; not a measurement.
{"reaction": "[Co(NO₃)(H₂O)₅]²⁺ + NO₃⁻ ⇌ [Co(NO₃)₂(H₂O)₄]⁺ + H₂O", "what": "Binding of NO₃⁻, to give Co(III) with 2 × nitrate, at a net charge of +1", "ligand": {"name": "nitrate", "as_a_neutral_molecule": "HNO₃", "SMILES_without_its_movable_protons,_and_with_its_donors_numbered": "[O-:1][N+]([O-:2])=[O:3]"}, "about": "An equilibrium in water at 25 °C and infinite dilution, of the sort that decides what wet etches, cleans and polishes dissolve and keep in solution. A complex here has one central atom, and is given in its lowest form found, with whatever number of bound waters that has. Ions and ligands are crossed to fill series, so many of these species would really precipitate, polymerise or react further, or form too slowly to be seen, and none of that is considered.", "series": ["Binding of NO₃⁻, to give M(III) with 2 × nitrate, at a net charge of +1", "Binding of L, with a charge of −1, to give Co(III) with 2 × L, at a net charge of +1", "Binding of NO₃⁻, to give Co(III) with n × nitrate, at a net charge of +3 − n"], "method": {"solvent": "There are two models of the water, both inside a continuum. The fuller one gives each solute 12 explicit outer waters, beyond any that are bound to its centre. The other has no outer waters. The continuum has no hydrogen bonds, and hydrates small or highly charged ions too weakly, so without outer waters a reaction that neutralises charge is often too favourable by many powers of ten.", "structures": "The learned potential OrbMol-v2, with a cheap continuum and corrections from DFT, searched the number of bound waters, the donors, the protons' places, the shape and the conformation. The lowest forms were then relaxed in B3LYP-D4 by PySCF, in C-PCM water with SMD's radii, with def2-SVP on H to F, def2-TZVP on heavier atoms (less the main groups' f functions), and diffuse functions on N, chalcogens and halogens. They were ranked by their free energy in ωB97M-V, the main method, less 8 kJ/mol for each bound water, which is our estimate of its gain from outer waters. The lowest was given outer waters, as were any close second and any likely form with one or two more bound waters, which may last only among outer ones. The lowest of those was then taken, by that method and the potential's vibrations, or by DFT's own where those were in doubt. It's used in every method. The model with no outer waters uses the form from which that cluster was begun, which needn't be its own lowest. Except under its clusters, a species is described below as it is with no outer waters.", "outer_waters": "The learned potential searched about 250 arrangements of the outer waters on that form, and B3LYP-D4 relaxed the whole of the likeliest cluster in which the solute keeps its protons and ligands. Its vibrations are from one-sided differences of DFT's forces, less the potential's estimate of their anharmonic error. A solute X has the chemical potential of X(H₂O)₁₂, less that of (H₂O)₁₂ at a twelfth of the liquid's concentration. One minimum so stands for the liquid's many arrangements. Bound waters may come off as it relaxes, which leaves more than 12 outer ones, and those further ones are subtracted at water's own chemical potential. The solute's conformation isn't searched again among the waters, so it may keep an inner hydrogen bond that they would really open. A free ligand, or an ion with only water's ligands, usually has the mean of two or three independent searches. Any CCSD(T) value with outer waters is ωB97M-V's, plus what CCSD(T) changes in the reaction without them, in which each proton is for this counted as H₃O⁺ less H₂O. There is none if a species has another form among the waters.", "free_energies": "All methods share the terms for nuclear motion: a rigid rotor with B3LYP-D4's unscaled harmonic vibrations, from differences of its forces, with Grimme's free-rotor entropy for modes under about 100 cm⁻¹. Small imaginary wavenumbers, which waters' nearly free turns often give, count as real. The terms include the spin's multiplicity and the symmetry number, which for a complex and its clusters is that of its donors on the nearest ideal polyhedron, halved if it's chiral and its ligand isn't. A linear complex has the whole molecule's, if that is larger. Other forms, conformers and orbital degeneracy aren't counted. Solutes are at 1 mol/L, and water is the pure liquid.", "stand_ins": "So it searched again, with a closed-shell element standing in for the centre, for the forms of [Co(NO₃)(H₂O)₅]²⁺, and for the forms of [Co(NO₃)₂(H₂O)₄]⁺. DFT relaxed both results with the real element, and the second was taken if it was clearly lower or a new form.", "energies": "Final energies are single points by PySCF, in the def2-TZVPD basis with density fitting, in SMD's continuum of water at 25 °C, with SMD18's radii for Br and I and at least 2 Å for each metal. Elements past Kr have def2's scalar-relativistic core potentials, and there is no other relativity, no spin–orbit coupling and no counterpoise correction. The second continuum is C-PCM, with 1.2 times the van der Waals radii (1.32 Å for H, and at least 2.4 Å for metals) and no surface tensions. The values in a vacuum are on the same structures. There most ions with two or more negative charges don't bind their last electrons, which only the basis holds in. CCSD(T) is a composite estimate of its basis limit in a vacuum, with ωB97M-V's solvation energy added: Hartree–Fock in quadruple zeta, MP2's correlation extrapolated from triple and quadruple zeta (both by PySCF), and Psi4's DLPNO-CCSD(T) less its local MP2 in triple zeta, with its normal cut-offs, but for a tight one on pairs and looser ones on triples. The bases are jun-cc-pV(n+d)Z for H, B to F and Al to Cl, cc-pwCVnZ for the d block, and aug-cc-pwCVnZ less its highest diffuse shell for the heavier p block, with core potentials from Cu on. The d block's outer cores and the heavier p block's d shells are correlated, and other cores are frozen. On 14 small reactions of ours, the local approximation was 0.014 eV (0.6% of their mean size) from canonical CCSD(T) on average, and at most 0.04 eV (3%), and bound every complex a little too weakly. ωB97M-V was repeated in def2-QZVPPD, as a check of the basis. Psi4 repeated ωB97M-V as a second code, with PCMSolver's IEF-PCM on the same spheres, in the median of five tilings. It began from PySCF's orbitals in a small basis, and took from PySCF SMD's surface tensions and any core potentials' integrals.", "water": "With outer waters, a water molecule's chemical potential is the step from (H₂O)₁₂ to (H₂O)₁₃, by the means of about 16 searches of each. Without them, it's that of one molecule in the continuum, at 55.34 mol/L.", "properties": "Charges, spins and Wiberg's bond orders are of ωB97M-V's orbitals in SMD, in intrinsic atomic orbitals that are built on the free atoms' Hartree–Fock orbitals. The frontier levels are that calculation's too, where the lowest empty one is often a diffuse state, and the dipole is about the centre of mass.", "tests": "Of 464 species that were searched again with twice the starts, 13 came out over 14 kJ/mol lower with outer waters, which is 2.5 powers of ten in a constant, and 13 as much higher. The largest fall was 25 kJ/mol. Of 925 searches of outer waters on ions that had several, 1 ended over 25 kJ/mol above their middle one, or the lower of two. Such a stray is left out, but wouldn't be noticed in a complex with a ligand, which nearly always has only one. In 189 reactions with no outer waters, ωB97M-V/def2-QZVPPD was 2.9 kJ/mol from the main method on average (4.2% of their free energies' mean size). In 189 reactions with no outer waters, ωB97M-V by Psi4 was 0.9 kJ/mol from the main method on average (1.3% of their free energies' mean size).", "runs": "The runs below include those on rival forms, whose warnings needn't apply to the forms that are used."}, "results": [{"model": "with 12 outer waters", "equation": "[Co(NO₃)(H₂O)₅]²⁺ + NO₃⁻ ⇌ [Co(NO₃)₂(H₂O)₄]⁺ + H₂O", "known_error": "Against 553 binding constants that were measured, or follow from measured constants, ωB97M-V's values with 12 outer waters were 2.5 powers of ten off on average (50% of their mean size), with a mean error of +1.8. The other methods' average misses were: PBE0-D3(BJ) 3.3, r²SCAN-D4 2.9, CCSD(T) 2.5 (on 131). Between like-charged cases that differ only in the ion or the ligand, the 2741 changes were off by 67% of their measured mean size, and 92% of the 1754 of a power of ten or more had the right sign. Within one oxidation state, the 2708 changes were off by 67% of their measured mean size, and 92% of the 1736 of a power of ten or more had the right sign. The check of ωB97M-V, whose marks were 2 powers of ten, 50% and 85%, was missed. For the 270 with a ligand that we class, like this one, as binding by one donor, the mean error was +0.3, with a standard deviation of 1.9. For the 137 with this case's charges, the mean error was +1.3, with a standard deviation of 2.0. For the 2 with this ion, the mean error was +4.0. For the 27 with this ligand, the mean error was +0.6, with a standard deviation of 1.5.", "scatter": "Independent searches of one solute's outer waters scatter by about 6 kJ/mol, which here is a standard deviation of about 1.5 in the value.", "log₁₀ K of binding": {"ωB97M-V": -1.0, "PBE0-D3(BJ)": -0.5, "r²SCAN-D4": 0.8, "CCSD(T)": -0.1}, "agreement": "The 4 methods differ in sign, and span 1.8, or 180% of ωB97M-V's value. They share the structures and the model of the water, whose errors aren't in that spread."}, {"model": "with no outer waters", "equation": "[Co(NO₃)(H₂O)₅]²⁺ + NO₃⁻ ⇌ [Co(NO₃)₂(H₂O)₄]⁺ + H₂O", "known_error": "Against 553 binding constants that were measured, or follow from measured constants, ωB97M-V's values with no outer waters were 9.3 powers of ten off on average (185% of their mean size), with a mean error of +9.3. The other methods' average misses were: PBE0-D3(BJ) 10.0, r²SCAN-D4 10.1, LC-ωPBE-D3(BJ) 10.4, CCSD(T) 9.1 (on 188). Between like-charged cases that differ only in the ion or the ligand, the 2741 changes were off by 121% of their measured mean size, and 93% of the 1754 of a power of ten or more had the right sign. Within one oxidation state, the 2708 changes were off by 120% of their measured mean size, and 93% of the 1736 of a power of ten or more had the right sign. The check of ωB97M-V, whose marks were 2 powers of ten, 50% and 85%, was missed. For the 270 with a ligand that we class, like this one, as binding by one donor, the mean error was +6.9, with a standard deviation of 5.1. For the 137 with this case's charges, the mean error was +7.7, with a standard deviation of 4.2. For the 2 with this ion, the mean error was +27.5. For the 27 with this ligand, the mean error was +2.0, with a standard deviation of 1.7.", "log₁₀ K of binding": {"ωB97M-V": 3.5, "PBE0-D3(BJ)": 3.7, "r²SCAN-D4": 5.6, "LC-ωPBE-D3(BJ)": 3.0, "CCSD(T)": 4.3}, "agreement": "The 5 methods agree in sign, and span 2.6, or 74% of ωB97M-V's value. They share the structures and the model of the water, whose errors aren't in that spread.", "in_another_continuum": {"ωB97M-V in C-PCM": 8.5}, "repeats": {"ωB97M-V": 3.49, "ωB97M-V/def2-QZVPPD": 3.45, "ωB97M-V by Psi4": 3.21}}], "free_energy's_parts_kJ_per_mol": {"ωB97M-V energy in a vacuum": -879.6, "ωB97M-V SMD solvation": 847.7, "B3LYP-D4 nuclear motion, with spin and symmetry": 12.0, "total with no outer waters": -19.9, "ωB97M-V change to the model with outer waters": 25.4, "total with 12 outer waters": 5.5}, "species": [{"species": "[Co(NO₃)(H₂O)₅]²⁺", "spin": "singlet", "spins_tried": ["singlet", "quintet"], "coordination_number": 6, "shape": "octahedral", "opposite_each_other": ["H₂O and H₂O", "H₂O and H₂O", "H₂O and O of NO₃"], "bonds_to_the_centre": [{"donor": "O of NO₃", "B3LYP-D4_lengths_Å": [1.9], "ωB97M-V_bond_orders": [0.41]}, {"donor": "H₂O", "B3LYP-D4_lengths_Å": [1.906, 1.915, 1.915, 1.921, 1.925], "ωB97M-V_bond_orders": [0.39, 0.36, 0.36, 0.34, 0.34]}], "ωB97M-V_charges_e": {"Co": 1.51, "NO₃": -0.64, "H₂O, on average": 0.22}, "most_positive_proton": {"on": "O", "ωB97M-V_charge_e": 0.459, "B3LYP-D4_bond_length_Å": 0.976}, "ωB97M-V_levels_eV": {"highest filled": -11.414, "lowest empty": -1.457}, "ωB97M-V_dipole_D": 18.71, "ωB97M-V_SMD_solvation_energy_kJ_per_mol": -1039.5, "CCSD_T1_diagnostic": 0.0275, "B3LYP-D4_zero_point_energy_kJ_per_mol": 387.7, "symmetry_number": 4, "searched": {"relaxations by the learned potential": 1232, "constitutions ranked by DFT": 42, "forms that DFT began to relax": 30}, "other_forms": [{"form": "[Co(NO₃)(H₂O)₅]²⁺", "spin": "quintet", "shape": "pentagonal bipyramidal", "donors": {"O of NO₃": 2, "H₂O": 5}, "free_energy_above_it_with_no_outer_waters_kJ_per_mol": {"ωB97M-V": 46.4, "PBE0-D3(BJ)": 8.1, "r²SCAN-D4": 30.3, "LC-ωPBE-D3(BJ)": 45.4}}], "its_clusters_with_outer_waters": [{"hydrogen_bonds_given_to_the_outer_waters": 9, "hydrogen_bonds_taken_from_them": 1, "ωB97M-V_charge_on_them_e": 0.82, "B3LYP-D4_bonds_to_the_centre_Å": {"O of NO₃": [1.931], "H₂O": [1.903, 1.912, 1.914, 1.919, 1.927]}, "ωB97M-V_chemical_potential_less_that_with_no_outer_waters_kJ_per_mol": -87.5}]}, {"species": "NO₃⁻", "spin": "singlet", "ωB97M-V_most_negative_donor's_charge_e": -0.6, "ωB97M-V_levels_eV": {"highest filled": -9.76, "lowest empty": 1.329}, "ωB97M-V_dipole_D": 0.0, "ωB97M-V_SMD_solvation_energy_kJ_per_mol": -255.6, "CCSD_T1_diagnostic": 0.0188, "B3LYP-D4_zero_point_energy_kJ_per_mol": 36.6, "symmetry_number": 6, "searched": {"relaxations by the learned potential": 132, "constitutions ranked by DFT": 1, "forms that DFT began to relax": 1}, "its_clusters_with_outer_waters": [{"hydrogen_bonds_given_to_the_outer_waters": 0, "hydrogen_bonds_taken_from_them": 5, "ωB97M-V_charge_on_them_e": -0.22, "ωB97M-V_chemical_potential_less_that_with_no_outer_waters_kJ_per_mol": 8.0}, {"hydrogen_bonds_given_to_the_outer_waters": 0, "hydrogen_bonds_taken_from_them": 5, "ωB97M-V_charge_on_them_e": -0.22, "ωB97M-V_chemical_potential_less_that_with_no_outer_waters_kJ_per_mol": 6.3}, {"hydrogen_bonds_given_to_the_outer_waters": 0, "hydrogen_bonds_taken_from_them": 6, "ωB97M-V_charge_on_them_e": -0.24, "ωB97M-V_chemical_potential_less_that_with_no_outer_waters_kJ_per_mol": 8.5}]}, {"species": "[Co(NO₃)₂(H₂O)₄]⁺", "spin": "singlet", "spins_tried": ["singlet", "quintet"], "coordination_number": 6, "shape": "octahedral", "opposite_each_other": ["H₂O and H₂O", "H₂O and O of NO₃", "H₂O and O of NO₃"], "bonds_to_the_centre": [{"donor": "O of NO₃", "B3LYP-D4_lengths_Å": [1.905, 1.913], "ωB97M-V_bond_orders": [0.4, 0.38]}, {"donor": "H₂O", "B3LYP-D4_lengths_Å": [1.908, 1.915, 1.923, 1.931], "ωB97M-V_bond_orders": [0.38, 0.36, 0.34, 0.33]}], "ωB97M-V_charges_e": {"Co": 1.49, "NO₃, on average": -0.65, "H₂O, on average": 0.2}, "most_positive_proton": {"on": "O", "ωB97M-V_charge_e": 0.456, "B3LYP-D4_bond_length_Å": 0.975}, "ωB97M-V_levels_eV": {"highest filled": -11.26, "lowest empty": -1.318}, "ωB97M-V_dipole_D": 18.98, "ωB97M-V_SMD_solvation_energy_kJ_per_mol": -416.5, "CCSD_T1_diagnostic": 0.0273, "B3LYP-D4_zero_point_energy_kJ_per_mol": 362.7, "symmetry_number": 2, "searched": {"relaxations by the learned potential": 792, "constitutions ranked by DFT": 44, "forms that DFT began to relax": 27}, "other_forms": [{"form": "[Co(NO₃)₂(H₂O)₃]⁺", "spin": "singlet", "shape": "octahedral", "donors": {"O of NO₃": 3, "H₂O": 3}, "free_energy_above_it_with_no_outer_waters_kJ_per_mol": {"ωB97M-V": 11.8, "PBE0-D3(BJ)": 10.0, "r²SCAN-D4": 7.2, "LC-ωPBE-D3(BJ)": 7.4}}, {"form": "[Co(NO₃)₂(H₂O)₃]⁺", "spin": "quintet", "shape": "pentagonal bipyramidal", "donors": {"O of NO₃": 4, "H₂O": 3}, "free_energy_above_it_with_no_outer_waters_kJ_per_mol": {"ωB97M-V": 26.1, "PBE0-D3(BJ)": -12.3, "r²SCAN-D4": 13.3, "LC-ωPBE-D3(BJ)": 19.5}}], "B3LYP-D4_harmonic_wavenumbers_cm⁻¹": "42 51 62 65 114 143 154 169 194 208 215 227 240 254 269 278 286 335 340 361 375 450 467 490 516 652 671 739 742 763 766 784 786 811 813 821 841 905 937 1049 1059 1304 1322 1513 1517 1584 1585 1590 1594 3400 3419 3686 3690 3730 3732 3758 3762", "B3LYP-D4_atoms_Å": "Co 0.000 0.000 0.000; O -0.974 -0.126 -1.632; N -1.144 0.826 -2.509; O -2.001 0.631 -3.354; O -0.448 1.844 -2.465; O -1.390 -1.034 0.810; N -1.825 -2.204 0.429; O -1.170 -2.875 -0.373; O -2.877 -2.574 0.920; O -1.045 1.525 0.530; O 0.935 0.024 1.689; O 1.372 1.139 -0.698; O 1.067 -1.493 -0.522; H 0.439 -2.248 -0.653; H -1.756 1.290 1.155; H -0.525 2.231 0.957; H 0.333 0.020 2.457; H 1.505 -0.761 1.791; H 0.943 1.689 -1.400; H 1.729 1.747 -0.025; H 1.515 -1.337 -1.374", "its_clusters_with_outer_waters": [{"hydrogen_bonds_given_to_the_outer_waters": 7, "hydrogen_bonds_taken_from_them": 4, "ωB97M-V_charge_on_them_e": 0.54, "B3LYP-D4_bonds_to_the_centre_Å": {"O of NO₃": [1.926, 1.935], "H₂O": [1.903, 1.909, 1.911, 1.912]}, "ωB97M-V_chemical_potential_less_that_with_no_outer_waters_kJ_per_mol": -63.6}], "the_first_cluster's_B3LYP-D4_atoms_Å": "Co 0.000 0.000 0.000; O -1.436 -0.020 -1.297; N -1.359 -0.235 -2.564; O -2.418 -0.210 -3.193; O -0.273 -0.451 -3.106; O -0.697 -1.550 0.906; N -1.058 -2.653 0.334; O -1.128 -2.753 -0.878; O -1.324 -3.590 1.108; O -1.217 1.061 1.025; O 1.287 0.131 1.407; O 0.695 1.565 -0.829; O 1.209 -1.092 -0.995; H 0.987 -0.951 -1.940; H -1.637 0.570 1.809; H -0.792 1.873 1.427; H 0.879 0.347 2.293; H 1.824 -0.705 1.561; H -0.046 2.175 -1.135; H 1.288 2.121 -0.233; H 2.191 -0.890 -0.863; O -0.042 3.062 2.352; H -0.569 3.799 2.694; H 0.123 2.456 3.110; O 2.811 -1.970 1.865; H 3.306 -1.857 2.691; H 2.280 -2.802 1.980; O -2.352 0.120 3.150; H -3.183 0.648 3.068; H -2.595 -0.838 3.215; O -2.843 -2.560 3.343; H -2.526 -2.899 4.195; H -2.266 -2.981 2.675; O -4.487 1.742 2.533; H -4.573 2.548 3.065; H -4.203 2.052 1.642; O 2.103 3.199 0.672; H 1.428 3.268 1.388; H 2.882 2.803 1.090; O -4.737 0.563 -1.686; H -3.985 0.263 -2.236; H -5.370 0.946 -2.313; O 0.227 0.780 3.796; H 0.620 0.450 4.618; H -0.717 0.498 3.792; O 3.755 -0.889 -0.510; H 4.085 0.001 -0.311; H 3.642 -1.325 0.365; O 1.310 -4.192 2.274; H 0.382 -4.064 1.999; H 1.610 -4.967 1.774; O -1.260 3.127 -1.699; H -2.079 2.990 -1.170; H -1.063 4.073 -1.626; O -3.426 2.338 -0.034; H -3.942 1.742 -0.629; H -2.677 1.786 0.278"}], "run_times": ["a search by a learned potential (OrbMol-v2, with a cheap continuum), with single points by B3LYP-D4 in C-PCM water in PySCF, 4 runs (3 to 23 atoms): 18 to 493 s each on 8 vCPUs (AMD EPYC).", "relaxation of the likeliest forms by B3LYP-D4 in C-PCM water, in PySCF, 7 runs (17 to 24 atoms): 893 to 3,432 s each on 8 vCPUs (AMD EPYC, Intel Xeon).", "a search by a learned potential (OrbMol-v2, with a cheap continuum), with single points and forces by B3LYP-D4 in C-PCM water in PySCF, 4 runs (20 atoms): 402 to 756 s each on 8 vCPUs (AMD EPYC, Intel Xeon).", "a search by a learned potential (OrbMol-v2, with a cheap continuum and a closed-shell stand-in for the centre), with single points and forces by B3LYP-D4 in C-PCM water in PySCF (20 atoms): 733 s on 8 vCPUs (AMD EPYC).", "relaxation of the likeliest forms by B3LYP-D4 in C-PCM water, in PySCF, 2 runs (3 to 4 atoms): 17 to 21 s each on 4 vCPUs (AMD EPYC).", "vibrations by B3LYP-D4 in C-PCM water, in PySCF, 2 runs (3 to 4 atoms): 5 to 14 s each on 4 vCPUs (AMD EPYC, Intel Xeon).", "def2-TZVPD single points in PySCF, in four functionals in SMD water, and in ωB97M-V also in C-PCM and a vacuum, 19 runs (3 to 21 atoms): 11 to 1,626 s each on 4 vCPUs (AMD EPYC, Intel Xeon).", "vibrations by B3LYP-D4 in C-PCM water, in PySCF, 5 runs (18 to 21 atoms): 394 to 699 s each on 16 vCPUs (AMD EPYC, Intel Xeon).", "a search of outer waters by a learned potential (OrbMol-v2, with a cheap continuum), 5 runs (40 to 57 atoms): 620 to 1,853 s each on 32 vCPUs (AMD EPYC).", "relaxation with outer waters by B3LYP-D4 in C-PCM water, in PySCF, 5 runs (40 to 57 atoms): 320 to 1,613 s each on 16 vCPUs (AMD EPYC, Intel Xeon).", "vibrations with outer waters by B3LYP-D4 in C-PCM water, in PySCF, 9 runs (40 to 57 atoms): 1,091 to 4,478 s each on 32 vCPUs (AMD EPYC, Intel Xeon).", "def2-TZVPD single points in PySCF, in three functionals in SMD water, 2 runs (56 to 57 atoms): 950 to 1,661 s each on 32 vCPUs (AMD EPYC, Intel Xeon).", "def2-TZVPD single points in PySCF, in three functionals in SMD water, 3 runs (40 atoms): 1,095 to 1,129 s each on 8 vCPUs (Intel Xeon).", "a search by a learned potential (OrbMol-v2, with a cheap continuum), with single points and forces by B3LYP-D4 in C-PCM water in PySCF, 2 runs (24 atoms): 517 to 1,369 s each on 16 vCPUs (AMD EPYC).", "a search by a learned potential (OrbMol-v2, with a cheap continuum and a closed-shell stand-in for the centre), with single points and forces by B3LYP-D4 in C-PCM water in PySCF (21 atoms): 833 s on 16 vCPUs (AMD EPYC).", "relaxation of the likeliest forms by B3LYP-D4 in C-PCM water, in PySCF (24 atoms): 1,592 s on 16 vCPUs (AMD EPYC).", "ωB97M-V/def2-QZVPPD single point in SMD water, in PySCF (20 atoms): 565 s on 8 vCPUs (AMD EPYC).", "ωB97M-V/def2-QZVPPD single point in SMD water, in PySCF, 2 runs (3 to 4 atoms): 8 to 12 s each on 4 vCPUs (AMD EPYC).", "ωB97M-V/def2-QZVPPD single point in SMD water, in PySCF (21 atoms): 380 s on 16 vCPUs (AMD EPYC)."]}